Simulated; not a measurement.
{"formula": "TlHgO(PO4)", "space_group": "C2/c", "property": "Bader charges", "method": {"name": "r²SCAN, with Bader's analysis of the density", "program": "our DFT code", "known_error": "In our tests on over 100 crystals, our DFT code's and VASP's mean charges of an element differed by 0.01 e in the median, and by about 0.3 e at most, in perchlorates, where our DFT code's match a calculation with all the electrons."}, "notes": ["Sites are numbered by element in the order of the structure's list, and are given only where an element's atoms differ by 0.05 e or more.", "A Bader charge is not an oxidation state: in a salt it's usually smaller, and in an alloy it also counts how the atoms share the space.", "Our own script averages the atoms' charges, and gives any maximum of the density on a bond between two like atoms of a non-metal or metalloid to those atoms.", "The values leave out spin–orbit coupling.", "The remaining notes are on the crystal's structure and ground state.", "The gap in r²SCAN is typically 20 to 30% too narrow, by our tests."], "structure": {"cell": {"a": 7.344, "b": 8.87, "c": 7.465, "beta": 114.19}, "sites": [["Tl", "4a", 0, 0, 0], ["Hg", "4e", 0, 0.3382, 0.25], ["P", "4e", 0, 0.6692, 0.25], ["O", "4e", 0, 0.1055, 0.25], ["O", "8f", 0.0986, 0.233, 0.6443], ["O", "8f", 0.1556, 0.4404, 0.8989]], "relaxed_in": "r²SCAN", "starting_structure": "a calculated one from the Alexandria database"}, "values": {"mean_charges_e": {"Tl": 1.77, "Hg": 1.18, "P": 3.84, "O": -1.36}, "charges_of_unlike_sites_e": {"O1": -0.99, "O2": -1.47, "O3": -1.43}, "mean_basin_volumes_Å3": {"Tl": 15.4, "Hg": 19.8, "P": 2.9, "O": 14.5}}, "ground_state": {"method": "r²SCAN", "program": "our DFT code", "energy_above_hull_meV_per_atom": 7, "magnetic_order": "none"}, "run_times": {"this_property": ["Our DFT code, r²SCAN single point with Bader charges (16 atoms, 175 k-points): 11 s on 16 vCPUs (Intel Xeon)."]}}